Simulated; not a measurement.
{"formula": "Co2TiGa", "space_group": "Fm-3m", "property": "Raman spectrum", "method": {"name": "harmonic modes at Γ, from force constants by displacements in r²SCAN", "program": "The DFT code, with our own scripts for the modes and their symmetries", "known_error": "In our tests on 8 metals, half of 23 measured Raman lines were met within 2.1%, but three were 13 to 15% off."}, "notes": ["The lines' areas aren't calculated.", "The magnetic order has less symmetry than the atoms, and the modes are averaged over its domains, so any splitting that it causes is left out.", "Scattering by magnons is left out.", "The k-points can move a metal's low modes far: in our tests a denser mesh raised one by half in one metal, and made a large imaginary one real in another.", "The remaining notes are on the crystal's structure and ground state.", "r²SCAN can give a metal moments that are too large, or that the real one lacks, and can choose the wrong order."], "caution": "Some of these results are doubtful; see the notes after them.", "values": {"lines_allowed_by_symmetry": 1, "strongest_line_cm-1": 232, "strongest_line_percent_of_area": null, "strongest_line_efficiency_1e-9_per_cm_per_sr": null, "total_efficiency_1e-9_per_cm_per_sr": null, "lines": [{"frequency_cm-1": 232, "symmetry": "T2g", "kinetic_energy_and_motion": "Co 100%"}], "optical_modes_by_where_symmetry_allows_them": {"Raman": "T2g", "infrared": "2T1u"}}, "structure": {"cell": {"a": 5.817}, "sites": [["Co", "8c", 0.25, 0.25, 0.25], ["Ti", "4a", 0, 0, 0], ["Ga", "4b", 0.5, 0.5, 0.5]], "relaxed_in": "r²SCAN", "starting_structure": "a measured one from the Crystallography Open Database"}, "ground_state": {"method": "r²SCAN", "program": "dft", "energy_above_hull_meV_per_atom": 0, "magnetic_order": "antiferromagnetic"}, "notes_on_the_results": {"notes": ["In r²SCAN the crystal has no gap, so any laser would be in resonance.", "A separate calculation of its harmonic spectrum, by frozen waves, found no imaginary mode at its own wavevectors.", "The remaining notes are on the crystal's structure and ground state.", "In its magnetic order, a distortion strains the crystal by up to 2.5%, which is averaged out in the structure that is given."]}, "run_times": {"this_property": ["r²SCAN finite-difference Γ-point phonons with their ground state (8 atoms, 864 k-points, spin-polarised): 5.7 min on 16 vCPUs (AMD EPYC)."]}}